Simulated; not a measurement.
{"formula": "Co4Si", "space_group": "I4/m", "property": "surface energy and work function", "of": {"face": "(1 1 0)", "termination": "half a plane of Si, with Co at 0.77 Å beneath it as cut"}, "method": {"name": "r²SCAN on a slab", "program": "dft", "known_error": "In our r²SCAN tests on four faces of Fe and Ni, work functions were 0.25 to 1.0 eV too low, and Fe's mean surface energy matched measurement; other magnets' are untested."}, "notes": ["The slab was started in the crystal's magnetic order, and no other was tried at the face.", "The surface stress is rough: in our test on one face of a metal, it went from 0.8 to 1.9 N/m with the mesh and the thickness.", "The moments are sizes, for each element's outermost atoms, however deep those lie. Each is within a sphere whose radius is about 0.4 of its atom's shortest bond, so a change in that bond at the face changes the value by that alone.", "The cut leaves half of one plane on each side, and a face that ends in a whole plane can have very different values.", "The cut breaks 43.0 Co–Si (2.43 to 2.51 Å) and 28.7 Co–Co (2.48 Å) bonds per nm², for the two new faces together.", "The slab is bare and stoichiometric. A learned potential (PET-OMat) chose its cut and starting positions, from which r²SCAN relaxed it. A reconstruction may have been missed, and no other thickness was tried.", "The remaining notes are on the crystal's structure and ground state.", "r²SCAN puts the magnetic metals Cr, Fe and Co too low in energy beside many of their compounds, so one that has been made can seem unstable, most of all where that element is among its competing phases.", "r²SCAN can give a metal moments that are too large, or that the real one lacks, and can choose the wrong order."], "caution": "The crystal's structure or ground state is in some doubt; see the notes after the results.", "structure": {"cell": {"a": 5.488, "c": 3.594}, "sites": [["Co", "8h", 0.1972, 0.3969, 0], ["Si", "2a", 0, 0, 0]], "relaxed_in": "r²SCAN", "starting_structure": "a calculated one from the Alexandria database", "slab": {"atoms": 30, "thickness_A": 11.6, "surface_cell": {"a": 4.28, "b": 6.64, "gamma": 79.1}}}, "values": {"surface_energy_J_per_m2": 2.26, "work_function_eV": 4.76, "tensile_surface_stress_averaged_over_directions_N_per_m": 3.0, "outer_atoms_move_out_from_slab_middle_A": {"Si": -0.24}, "moment_within_spheres_of_topmost_atoms_μB": {"Co": 1.94}, "their_moment_within_spheres_in_the_crystal_μB": {"Co": 1.68}}, "ground_state": {"method": "r²SCAN", "program": "dft", "energy_above_hull_meV_per_atom": 84, "magnetic_order": "ferromagnetic"}, "notes_on_the_results": {"notes": ["Another cut of this face gives 2.28 J/m², as the mean of its two sides.", "The remaining notes are on the crystal's structure and ground state.", "Another structure of this formula, one from Alexandria in space group P-1, lies 11 meV per atom below the crystal."]}, "run_times": {"this_property": ["The learned potential PET-OMat, first guess at the structure, which DFT may not use (5 atoms): 12 s on 4 vCPUs (AMD EPYC).", "The learned potential PET-OMat, screening and relaxations of candidate slabs, 3 runs (at most 96 atoms): from 38 s (1 face) to 1.7 min (15 faces) on 16 vCPUs (AMD EPYC), summing to 3.0 min.", "r²SCAN relaxation in a fixed cell, 6 runs (spin-polarised, cell with vacuum): from 98 s (15 atoms, 121 k-points, 6 steps) to 7.6 min (40 atoms, 45 k-points, 8 steps) on 16 vCPUs, summing to 21 min.", "r²SCAN single point, 11 runs (spin-polarised): from 53 s (5 atoms, 3,718 k-points) to 7.6 min (40 atoms, 91 k-points, cell with vacuum) on 16 vCPUs (Intel Xeon), summing to 34 min.", "Together these used 16 vCPU-hours.", "These runs were for 6 cuts of its faces together."]}}